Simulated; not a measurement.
{"formula": "SrIr2Zn2B", "space_group": "P4/mmm", "property": "orbital make-up of the electronic states", "method": {"name": "r²SCAN, with Löwdin's projections of the states", "program": "our DFT code", "known_error": "In our tests on 61 crystals, our DFT code and VASP agreed within 0.05 eV on a centre and 1 point on a share nine times in ten, but another choice of orbitals often changes a share by 10 to 60% of itself, and typically moves a centre by 0.1 eV, or by 0.3 for an early metal's d and 0.7 for a metal's p."}, "notes": ["Our DFT code projects the states on free atoms' orbitals, made orthogonal by Löwdin's method, and our own script averages over energy, so counts and shares are approximate.", "A shell's centre is the mean energy of the middle 80% of its filled states, over all its element's atoms, and its marks are the means around their 10% and 90% points. Its count includes its share of the bonds, so a formally empty shell has one too.", "In our tests against measurement (in arXiv:1505.05245 and arXiv:2007.11150), r²SCAN put the d states of Zn and Cd 1.6 to 3.2 eV too high.", "Energies are from the Fermi level, and states are counted down to −12 eV, or −17 for Zn 3d and B 2p. A shell may have gaps between its marks, so its centre is a mean and needn't be a level. Weight in a distant band can pull a mark far out, and the centre too.", "Densities of states are of both spins, and are converged to about 5%, except beside narrow peaks and in dips. Those at the Fermi level are averaged over about 0.1 eV, so beside a steep edge they take in its tail.", "The rest of the states lies in shells that aren't named, such as most elements' outer s, or in no orbital, as between the atoms. Most metals' empty p shells aren't projected on, so their neighbours' counts and shares take in part of that weight.", "The empty d shell of Sr is projected on for the shares, and not for the counts.", "The d shell of Sr is wide enough to take in part of the neighbours' states, so its weight at the Fermi level can be too high.", "These states are calculated without spin–orbit coupling, which would split Ir 5d."], "structure": {"cell": {"a": 4.147, "c": 5.783}, "sites": [["Sr", "1a", 0, 0, 0], ["Ir", "2e", 0, 0.5, 0.5], ["Zn", "2h", 0.5, 0.5, 0.2235], ["B", "1b", 0, 0, 0.5]], "relaxed_in": "r²SCAN", "starting_structure": "a calculated one from the Alexandria database"}, "values": {"filled_shells": {"Ir 5d": {"electrons_per_atom": 8.2, "centre_eV": -3.29, "lower_mark_eV": -6.4, "upper_mark_eV": -1.4}, "Zn 3d": {"electrons_per_atom": 10.0, "centre_eV": -7.3, "lower_mark_eV": -7.6, "upper_mark_eV": -6.8}, "B 2p": {"electrons_per_atom": 2.7, "centre_eV": -4.47, "lower_mark_eV": -7.5, "upper_mark_eV": -1.5}}, "states_at_the_fermi_level_per_eV_per_atom": 0.37, "mean_states_per_eV_per_atom_in_ranges_from_the_fermi_level": {"−1.5 to 0 eV": 0.38, "−0.3 to 0 eV": 0.36, "0 to 0.3 eV": 0.34, "0 to 1.5 eV": 0.37}, "shares_at_the_fermi_level_percent": {"Sr 4d": 33, "Ir 5d": 21, "B 2p": 8, "Zn 3d": 1, "the rest": 37}, "states_at_the_fermi_level_per_eV_per_atom_of_its_element": {"Sr 4d": 0.73, "Ir 5d": 0.23, "Zn 3d": 0.009, "B 2p": 0.19}}, "ground_state": {"method": "r²SCAN", "program": "our DFT code", "energy_above_hull_meV_per_atom": 10, "magnetic_order": "none"}, "notes_on_the_results": {"notes": ["Within 1.5 eV of the Fermi level the density of states, per eV and atom and averaged over about 0.1 eV, is highest (0.88) at +1.30 eV. Within 1.5 eV of the Fermi level it is lowest (0.10) at −0.60 eV."]}, "run_times": {"this_property": ["Our DFT code, r²SCAN single point with density of states, 2 runs (6 atoms, 486 k-points, 3,072-point k-mesh for the density of states): 33 to 34 s each on 4 vCPUs (AMD EPYC).", "Of these, the runs added for the analysis of the shells (methods run: r²SCAN) used 2.2 vCPU-minutes.", "Of these, the runs added for the analysis of the Fermi level (methods run: r²SCAN) used 2.3 vCPU-minutes.", "A calculation may also rest on runs that weren't added for it."]}}